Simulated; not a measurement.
{"formula": "Gd4NiO4Se4", "space_group": "C2/m", "property": "orbital make-up of the electronic states", "method": {"name": "r²SCAN, with Löwdin's projections of the states", "program": "our DFT code", "known_error": "In our tests on 61 crystals, our DFT code and VASP agreed within 0.05 eV on a centre and 1 point on a share nine times in ten, but another choice of orbitals often changes a share by 10 to 60% of itself, and typically moves a centre by 0.1 eV, or by 0.3 for an early metal's d and 0.7 for a metal's p."}, "notes": ["Our DFT code projects the states on free atoms' orbitals, made orthogonal by Löwdin's method, and our own script averages over energy, so counts and shares are approximate.", "A shell's centre is the mean energy of the middle 80% of its filled states, over all its element's atoms, and its marks are the means around their 10% and 90% points. Its count includes its share of the bonds, so a formally empty shell has one too.", "What a shell has below the lowest energy that is counted, as in the 2s bands of N, O and F, is left out, so its count can be short.", "r²SCAN puts Gd's filled 4f states about 3 eV too high, and its empty ones too low.", "Energies are from the valence-band top, and states are counted down to −12 eV. A shell may have gaps between its marks, so its centre is a mean and needn't be a level. Weight in a distant band can pull a mark far out, and the centre too.", "The shares of the highest filled and the lowest empty state are means over any states that are degenerate with them. Those within 0.3 eV can differ, since a flatter band nearby can outweigh that state.", "The rest of the states lies in shells that aren't named, such as most elements' outer s, or in no orbital, as between the atoms. Most metals' empty p shells aren't projected on, so their neighbours' counts and shares take in part of that weight.", "The d shell of Gd is wide enough to take in part of the neighbours' states, so its weight in the filled states can be too high.", "These states are calculated without spin–orbit coupling, which would split Gd 4f and Se 4p.", "The remaining notes are on the crystal's structure and ground state.", "r²SCAN can choose the wrong magnetic order, or give one to a crystal that really has none."], "caution": "The crystal's structure or ground state is in some doubt; see the notes after the results.", "values": {"filled_shells": {"Gd 5d": {"electrons_per_atom": 1.3, "centre_eV": -3.83, "lower_mark_eV": -5.4, "upper_mark_eV": -1.7}, "Gd 4f": {"electrons_per_atom": 7.1, "centre_eV": -4.52, "lower_mark_eV": -4.9, "upper_mark_eV": -4.0}, "Ni 3d": {"electrons_per_atom": 8.4, "centre_eV": -2.39, "lower_mark_eV": -4.5, "upper_mark_eV": -1.1}, "O 2p": {"electrons_per_atom": 4.9, "centre_eV": -3.93, "lower_mark_eV": -5.2, "upper_mark_eV": -2.2}, "Se 4p": {"electrons_per_atom": 4.5, "centre_eV": -2.69, "lower_mark_eV": -5.1, "upper_mark_eV": -0.9}}, "shares_within_0.3_eV_of_the_valence_band_top_percent": {"Se 4p": 78, "Ni 3d": 12, "Gd 5d": 7, "O 2p": 1, "Gd 4f": 1, "the rest": 1}, "shares_within_0.3_eV_of_the_conduction_band_bottom_percent": {"Ni 3d": 65, "Se 4p": 20, "Gd 5d": 7, "Gd 4f": 2, "O 2p": 1, "the rest": 5}, "shares_of_the_highest_filled_state_percent": {"Se 4p": 82, "Ni 3d": 10, "Gd 5d": 6, "Gd 4f": 1, "O 2p": 1, "the rest": 1}, "shares_of_the_lowest_empty_state_percent": {"Ni 3d": 69, "Se 4p": 16, "Gd 5d": 8, "Gd 4f": 1, "O 2p": 1, "the rest": 6}}, "structure": {"cell": {"a": 13.308, "b": 3.857, "c": 11.651, "beta": 125.49}, "sites": [["Gd", "4i", 0.2188, 0, 0.3526], ["Gd", "4i", 0.447, 0, 0.2096], ["Ni", "2a", 0, 0, 0], ["O", "4i", 0.012, 0, 0.1812], ["O", "4i", 0.3456, 0, 0.6011], ["Se", "4i", 0.0928, 0, 0.6182], ["Se", "4i", 0.3312, 0, 0.903]], "relaxed_in": "r²SCAN", "starting_structure": "a calculated one from the Open Quantum Materials Database"}, "ground_state": {"method": "r²SCAN", "program": "our DFT code", "energy_above_hull_meV_per_atom": 96, "magnetic_order": "antiferromagnetic"}, "notes_on_the_results": {"notes": ["The remaining notes are on the crystal's structure and ground state.", "Without a U, the gap in r²SCAN of a compound with moments on an open d shell can be several times too narrow."]}, "run_times": {"this_property": ["Our DFT code, r²SCAN single point with density of states (26 atoms, 147 k-points, 1,125-point k-mesh for the density of states, spin-polarised): 3.0 min on 16 vCPUs (AMD EPYC)."]}}